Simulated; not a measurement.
{"formula": "Cr3GaC", "space_group": "Cmcm", "property": "magnetic moments under pressure", "method": {"name": "r²SCAN, from cells of slightly less and more volume with the shape and atoms relaxed, at 0 K", "program": "dft", "known_error": "In our tests of r²SCAN on three strongly magnetic metals, the net moment's fall with pressure was within 12% of the measured one in two of them, but three times too small in YFe₂, and in 29 crystals whose d ln m/d ln V was 1 or more, another meta-GGA found no magnetic order in half, and typically differed by a factor of two in the rest."}, "notes": ["r²SCAN can give V, Cr or Mn moments that are too large, or that the real metal lacks, and may then make it far too soft. In one test, on ten metals in which a third or more of the atoms were of those elements and had at least 1 μB, three bulk moduli were 24 to 43% below the measured ones, and the rest within 18%.", "The remaining notes are on the crystal's structure and ground state.", "r²SCAN puts the magnetic metals Cr, Fe and Co too low in energy beside many of their compounds, so one that has been made can seem unstable, most of all where that element is among its competing phases.", "r²SCAN can give a metal moments that are too large, or that the real one lacks, and can choose the wrong order."], "caution": "Some of these results are doubtful; see the notes after them.", "structure": {"cell": {"a": 2.848, "b": 10.175, "c": 8.175}, "sites": [["Cr", "4c", 0, 0.0213, 0.25], ["Cr", "8f", 0, 0.3698, 0.0305], ["Ga", "4c", 0, 0.7448, 0.25], ["C", "4a", 0, 0, 0]], "relaxed_in": "r²SCAN", "starting_structure": "a calculated one from the Alexandria database"}, "values": {"log_moment_slope_with_log_volume": 2.41, "hydrostatic_bulk_modulus_GPa": 117}, "ground_state": {"method": "r²SCAN", "program": "dft", "energy_above_hull_meV_per_atom": 50, "magnetic_order": "antiferromagnetic"}, "notes_on_the_results": {"notes": ["With 2% less and more volume (steps of 0.02 in ln V), and the shape and atoms relaxed, in the same magnetic order, the pressure changes by +2.43 and −2.27 GPa, which is a bulk modulus of 117 GPa. Each 1% of volume changes a by 0.14%, b by 0.22% and c by 0.63%.", "The integral of the spin density's size, which is 1.48 μB per atom, changes by −4.91% when squeezed and by +4.72% when stretched, so d ln m/d ln V is 2.41.", "Its elastic constants didn't settle whether the structure is mechanically stable, and these results are for it with its symmetry kept."]}, "run_times": {"this_property": ["r²SCAN relaxation in a fixed cell, 8 runs (20 atoms, 360 k-points, spin-polarised): from 32 s (2 steps) to 53 s (4 steps) on 16 vCPUs (AMD EPYC), summing to 5.5 min."]}}